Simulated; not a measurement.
{"formula": "InGaWO6", "space_group": "P-31c", "property": "dielectric response", "method": {"name": "r²SCAN perturbation theory, at 0 K", "program": "dft", "known_error": "In our tests against measurements, in r²SCAN, electronic permittivities under 5, in transition metals' compounds, were typically 10% off (4 crystals), and static ones from 20 to 40 were 16% off (20, mostly measured at room temperature)."}, "notes": ["The indices and the reflectance, at normal incidence, hold well below the gap and above the vibrations, and the polarisability is by Clausius and Mossotti's relation. A single permittivity is a mean over directions, and the single index and the reflectance follow from the mean electronic permittivity. The principal indices are listed lowest first, and the birefringence is their spread.", "Tensors have x along a and y in the plane of a and b, and a Born tensor is that of the atom at its site's listed position, with a row for each direction of the field.", "The listed frequencies are harmonic, at Γ and transverse, with each degenerate set given once. Stability away from Γ wasn't calculated.", "The values leave out spin–orbit coupling.", "The remaining notes are on the crystal's structure and ground state.", "In a wide-gap oxide of Ti, V, Nb, Ta, Mo or W, the gap in r²SCAN is typically 0 to 15% below the measured edge of absorption, by our tests."], "caution": "Some of these results are doubtful; see the notes after them.", "structure": {"cell": {"a": 5.064, "c": 9.211}, "sites": [["In", "2b", 0, 0, 0], ["Ga", "2c", "1/3", "2/3", 0.25], ["W", "2d", "2/3", "1/3", 0.25], ["O", "12i", 0.0084, 0.3593, 0.6356]], "relaxed_in": "r²SCAN", "starting_structure": "a calculated one from the Alexandria database"}, "values": {"static_permittivity": 29.0, "electronic_permittivity": 4.92, "ionic_permittivity": 24.1, "refractive_index": 2.22, "principal_refractive_indices": [2.09, 2.279, 2.279], "birefringence": 0.188, "reflectance_below_the_gap": 0.143, "electronic_polarisability_Å3_per_formula_unit": 13.8, "static_permittivity_tensor": [[30.6, 0, 0], [0, 30.6, 0], [0, 0, 25.7]], "electronic_permittivity_tensor": [[5.19, 0, 0], [0, 5.19, 0], [0, 0, 4.37]], "born_charges_e": [{"site": "In", "mean": 4.1, "tensor": [[3.83, -0.72, 0], [0.72, 3.83, 0], [0, 0, 4.63]]}, {"site": "Ga", "mean": 3.23, "tensor": [[3.99, 0, 0], [0, 3.99, 0], [0, 0, 1.71]]}, {"site": "W", "mean": 7.65, "tensor": [[8.36, 0, 0], [0, 8.36, 0], [0, 0, 6.24]]}, {"site": "O", "mean": -2.5, "tensor": [[-2.42, -0.77, -0.19], [-0.86, -2.98, -1.07], [-0.18, -1.16, -2.1]]}], "infrared_active_frequencies_cm-1": [75, 121, 161, 181, 214, 258, 293, 312, 398, 460, 473, 577, 620, 647], "permittivity_that_each_adds": [3.88, 5.4, 1.96, 0.96, 0.39, 6.93, 0.38, 0.06, 1.09, 0.54, 1.38, 0.68, 0.15, 0.26], "other_optical_frequencies_cm-1": [85, 98, 144, 201, 235, 268, 305, 344, 384, 384, 411, 481, 497, 585, 586, 590, 614, 753, 813, 816], "highest_polar_longitudinal_frequency_cm-1": 761}, "ground_state": {"method": "r²SCAN", "program": "dft", "energy_above_hull_meV_per_atom": 42, "magnetic_order": "none"}, "notes_on_the_results": {"notes": ["The k-mesh may be coarse for the vibrations. It wasn't refined further, since a small error in their forces would change the static permittivity by under 4%.", "Of the 24.1 that the ions add to the mean permittivity, 6.93 comes from the vibration at 258 cm⁻¹ (kinetic energy 72% O and 11% In), 5.40 from that at 121 cm⁻¹ (83% In and 11% O) and 3.88 from that at 75 cm⁻¹ (64% Ga and 28% W). The polar vibrations' mean frequency, weighted by what each adds and taken over inverse squares, is 136 cm⁻¹.", "The lowest optical vibration's kinetic energy is 64% Ga and 28% W, and the highest one's 100% O.", "The structure's symmetry forbids piezoelectricity."]}, "run_times": {"this_property": ["r²SCAN DFPT Γ-point phonons, permittivity and Born charges with their ground state (18 atoms, 48 k-points, further k-points of its own for the field's response): 46 s on 16 vCPUs (Intel Xeon)."]}}